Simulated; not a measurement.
{"formula": "Zr2Fe3Ga4", "space_group": "Fmmm", "property": "magnetic moments under pressure", "method": {"name": "r²SCAN, from cells of slightly less and more volume with the shape and atoms relaxed, at 0 K", "program": "dft", "known_error": "In our tests of r²SCAN on three strongly magnetic metals, the net moment's fall with pressure was within 12% of the measured one in two of them, but three times too small in YFe₂, and in 29 crystals whose d ln m/d ln V was 1 or more, another meta-GGA found no magnetic order in half, and typically differed by a factor of two in the rest."}, "notes": ["The remaining notes are on the crystal's structure and ground state.", "r²SCAN puts the magnetic metals Cr, Fe and Co too low in energy beside many of their compounds, so one that has been made can seem unstable, most of all where that element is among its competing phases.", "r²SCAN can give a metal moments that are too large, or that the real one lacks, and can choose the wrong order."], "values": {"log_moment_slope_with_log_volume": 1.26, "hydrostatic_bulk_modulus_GPa": 131}, "structure": {"cell": {"a": 5.058, "b": 8.726, "c": 12.464}, "sites": [["Zr", "8i", 0, 0, 0.3736], ["Fe", "4a", 0, 0, 0], ["Fe", "8e", 0.25, 0.25, 0], ["Ga", "16m", 0, 0.1649, 0.1683]], "relaxed_in": "r²SCAN", "starting_structure": "a calculated one from the Alexandria database"}, "ground_state": {"method": "r²SCAN", "program": "dft", "energy_above_hull_meV_per_atom": 64, "magnetic_order": "ferromagnetic"}, "notes_on_the_results": {"notes": ["With 2% less and more volume (steps of 0.02 in ln V), and the shape and atoms relaxed, in the same magnetic order, the pressure changes by +2.74 and −2.50 GPa, which is a bulk modulus of 131 GPa. Each 1% of volume changes a by 0.37%, b by 0.31% and c by 0.32%.", "The integral of the spin density's size, which is 1.03 μB per atom, changes by −2.50% when squeezed and by +2.52% when stretched, so d ln m/d ln V is 1.26. The net moment changes by −0.046 and +0.042 μB per formula unit."]}, "run_times": {"this_property": ["r²SCAN relaxation in a fixed cell, 6 runs (9 atoms, 720 k-points, spin-polarised): from 26 s to 83 s (both of those: 2 steps) on 16 vCPUs, summing to 5.6 min."]}}